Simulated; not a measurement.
{"material": "amorphous SiO₂/largely crystalline HfO₂ with an oxide layer of 75% Te and 25% La", "family": "dipole layers between amorphous silica and largely crystalline hafnia", "design": {"dopant": "Te", "codopant": "La", "share": 25}, "added_cations_1e14_per_cm2": {"La": 1.81, "Te": 5.44}, "method": "Learned potentials made this structure. NEP89 quenched the two films, and PET-MAD relaxed them, and then, with every mass set to 25 u, melted the middle of the stack at 5000 K, held it at 3200 K for 4.5 ps, cooled it to 1400 K in 9 ps and then to 100 K, and relaxed it. r²SCAN at 500 eV (PAW, Γ point, dipole correction) then relaxed it for up to 12 steps, towards 0.12 eV/Å. Atoms tagged 0 stayed where the potentials put them, and those tagged 2 moved as one body. The undoped stacks' and crystalline oxides' values were calculated beforehand in the DFT code, with the same PAW files. A threshold shift is the vacuum step of a blank, which is the same stack with a layer of HfO₂, less this stack's.", "check_against_measurements": "This method missed its check: for six elements, differences between mean shifts were 0.32 V off, where 0.25 was allowed and predicting no change gives 0.44. That supports a large change's direction, and not its size. The other quantities are unchecked. No measured shift was compared for Te.", "limits": "There is no silicon channel, gate metal or fixed charge, and the layer was put at the interface by hand. The potentials have no explicit long-range electrostatics. PET-MAD's energies favour large dipoles more than r²SCAN's do, so it probably exaggerates differences between layers. The slab's free faces can set its gap. The melt's height is fixed by an assumed volume for each oxide, which the added thickness mostly repeats.", "note": "This is one small glass. Its step scatters from glass to glass by 0.6 to 1.2 V, depending on the layer, so only the mean of many is a prediction. A state's shares are as the DFT code divides it among the atoms, and another division would give other shares.", "zero_of_the_shifts": "The blank only adds HfO₂ to HfO₂, which should shift nothing, yet its vacuum step lies 0.26 ± 0.05 V from that of the stack with no layer, for an unknown cause. So the zero of these shifts is unsure by about that much, and those from the blank were mostly more negative than the measured ones.", "threshold_shift_of_all_cells_V": {"mean": -0.716, "standard_error": 0.081, "cells": 128, "mean_from_the_stack_with_no_layer": -0.451}, "r2SCAN": {"vacuum_step_hafnia_less_silica_eV": 1.522, "slab_gap_eV": 1.41, "highest_filled_state_shares": {"Si": 0.0, "O": 0.96, "Hf": 0.04, "Te": 0.0, "La": 0.0}, "lowest_empty_state_shares": {"Si": 0.02, "O": 0.45, "Hf": 0.0, "Te": 0.54, "La": 0.0}, "threshold_shift_V": -3.434, "largest_force_left_eV_per_angstrom": 0.102, "dopants": {"La": {"effective_coordination_number": 5.17, "oxygen_bond_angstrom": 2.431, "share_of_its_oxygens_on_Si": 0.2, "share_of_its_oxygens_on_Hf": 0.9}, "Te": {"effective_coordination_number": 3.46, "oxygen_bond_angstrom": 1.948, "share_of_its_oxygens_on_Si": 0.41, "share_of_its_oxygens_on_Hf": 0.24}}, "Si_O_Si_bridges": 41, "oxygens_on_one_Si": 15, "O_O_bonds": 0}, "structure_from_the_learned_potentials": {"cell_angstrom": [10.5, 10.5, 30.0], "elements": "Si Si O O O O Si Si O Si Si Si O O Si O O O O O Si Si Si O Si Si O O Si Si O Si O O O O O Si Si O O O O O O O O O O O Si O Si O O O Si O O O Si O O O O O O O O Si Si O O O O O O O O Hf Hf O Hf Hf O O Hf O O Hf Hf O O O Hf O O O O O O O Hf O O Hf Hf Hf Hf O O Hf Hf O O O Hf Hf O O O O O O Hf O O Hf Hf O O O O Hf O O Hf O O O Hf O Hf O O O O O O O O O O Te Te Te Te O La Te La Te O O O O O", "tags": "01010001011101111101010101100000111011110001101110110101101000011001101012222211222222211221121212121111111222211221222111212212121221111122111111111111111111111111111", "positions_angstrom": [[0.085, 1.847, 6.273], [0.984, 8.021, 9.212], [5.733, 1.923, 8.936], [5.724, 6.565, 11.816], [9.48, 2.924, 5.642], [9.494, 8.159, 6.213], [8.336, 3.964, 6.269], [1.553, 5.232, 15.312], [6.788, 7.422, 5.984], [3.166, 3.636, 11.274], [6.87, 1.079, 9.718], [3.656, 0.622, 12.089], [6.843, 3.628, 5.694], [2.514, 0.616, 18.997], [5.35, 9.342, 10.367], [1.627, 4.038, 11.131], [6.468, 4.149, 12.148], [1.028, 8.641, 10.718], [8.656, 5.58, 6.165], [1.141, 3.686, 15.033], [0.212, 9.227, 6.564], [0.13, 3.54, 11.41], [4.4, 2.756, 8.541], [0.231, 2.0, 11.927], [8.275, 7.118, 6.645], [8.866, 7.163, 9.651], [8.173, 0.243, 19.294], [4.267, 8.167, 5.202], [3.259, 9.254, 5.952], [3.869, 7.798, 8.32], [1.657, 8.867, 5.841], [5.261, 3.991, 5.956], [0.637, 1.088, 14.338], [8.177, 5.985, 10.548], [4.428, 5.887, 17.759], [4.216, 2.88, 5.33], [6.8, 1.278, 11.377], [1.477, 2.14, 15.331], [9.932, 5.926, 13.311], [3.787, 3.566, 9.785], [1.594, 2.156, 5.724], [10.28, 0.24, 6.077], [2.362, 7.375, 8.748], [4.804, 8.014, 9.622], [6.108, 9.071, 11.758], [8.092, 7.309, 8.266], [6.454, 10.047, 9.392], [4.116, 10.375, 10.715], [8.353, 1.504, 9.26], [3.715, 9.208, 7.523], [0.696, 0.703, 12.765], [8.92, 8.554, 10.514], [5.203, 6.975, 5.881], [9.918, 4.569, 12.422], [8.313, 3.641, 7.85], [3.435, 2.199, 11.902], [10.153, 8.641, 11.594], [0.012, 2.103, 7.875], [10.405, 6.792, 9.286], [4.516, 6.73, 7.321], [3.172, 1.799, 6.001], [5.078, 5.465, 5.256], [3.427, 1.845, 7.612], [9.955, 7.327, 12.487], [9.821, 3.562, 10.018], [3.462, 0.288, 5.445], [4.916, 3.97, 7.568], [3.036, 1.825, 15.225], [10.128, 9.99, 12.496], [9.313, 2.744, 8.743], [9.399, 9.691, 19.752], [0.502, 9.185, 8.183], [5.381, 1.538, 16.322], [4.336, 4.136, 22.985], [1.859, 2.381, 24.743], [4.668, 5.886, 24.797], [9.918, 2.379, 24.798], [1.86, 5.884, 24.744], [3.629, 8.101, 18.905], [10.171, 6.716, 18.104], [3.226, 9.383, 23.27], [7.108, 9.385, 24.742], [5.813, 7.632, 24.372], [0.562, 4.128, 24.372], [4.336, 0.634, 22.986], [1.808, 7.634, 22.784], [0.561, 7.63, 24.371], [0.227, 9.588, 20.743], [1.099, 5.802, 16.782], [0.564, 0.629, 24.373], [8.476, 9.382, 23.27], [8.088, 2.752, 21.034], [5.815, 6.044, 20.918], [9.588, 0.63, 22.985], [6.34, 3.985, 20.73], [7.058, 7.63, 22.784], [6.521, 7.392, 18.754], [1.859, 9.381, 24.743], [6.174, 4.102, 16.217], [7.11, 5.885, 24.744], [0.012, 10.374, 18.498], [3.204, 9.138, 21.186], [9.292, 4.037, 20.038], [8.615, 5.883, 14.263], [5.6, 2.076, 20.976], [7.454, 7.456, 20.576], [1.95, 4.226, 20.586], [3.225, 5.885, 23.27], [5.811, 0.632, 24.372], [4.668, 9.382, 24.797], [7.106, 2.381, 24.742], [6.363, 5.552, 17.697], [4.374, 7.481, 20.663], [9.919, 5.88, 24.795], [1.808, 4.132, 22.787], [2.328, 3.249, 18.803], [8.475, 2.379, 23.271], [8.476, 5.88, 23.27], [4.666, 2.386, 24.798], [8.3, 9.321, 21.157], [3.119, 2.66, 21.157], [8.471, 6.129, 16.999], [9.586, 4.128, 22.986], [5.849, 8.932, 20.746], [3.226, 2.385, 23.27], [7.058, 0.632, 22.786], [9.666, 3.087, 18.333], [5.811, 4.134, 24.373], [6.676, 0.327, 20.643], [7.056, 4.134, 22.787], [1.27, 7.97, 18.264], [1.808, 0.635, 22.785], [9.587, 7.631, 22.983], [1.903, 9.394, 19.748], [8.515, 5.812, 21.142], [0.399, 2.876, 20.595], [4.091, 2.049, 19.525], [6.322, 7.077, 16.082], [4.337, 7.634, 22.983], [9.918, 9.38, 24.797], [0.692, 1.937, 18.74], [3.073, 5.895, 21.058], [2.896, 6.921, 17.238], [3.121, 5.587, 15.368], [5.129, 3.682, 19.046], [2.18, 0.097, 12.507], [7.5, 4.623, 19.118], [0.797, 6.05, 14.148], [9.922, 8.048, 16.321], [4.725, 3.372, 14.137], [5.346, 0.465, 19.028], [9.121, 8.088, 19.199], [0.899, 1.607, 16.717], [6.378, 5.34, 10.615], [7.307, 1.515, 16.037], [6.7, 0.094, 12.911], [5.22, 5.103, 13.428], [7.209, 10.146, 16.11], [0.999, 9.674, 16.428], [8.156, 7.394, 15.519], [5.439, 9.158, 17.568], [4.414, 3.228, 16.056], [0.339, 5.437, 19.556], [4.828, 0.417, 13.227], [3.153, 8.618, 16.303], [3.795, 4.846, 12.15], [7.21, 1.718, 14.142]]}, "structure_after_r2SCAN": {"cell_angstrom": [10.5, 10.5, 30.0], "elements": "Si Si O O O O Si Si O Si Si Si O O Si O O O O O Si Si Si O Si Si O O Si Si O Si O O O O O Si Si O O O O O O O O O O O Si O Si O O O Si O O O Si O O O O O O O O Si Si O O O O O O O O Hf Hf O Hf Hf O O Hf O O Hf Hf O O O Hf O O O O O O O Hf O O Hf Hf Hf Hf O O Hf Hf O O O Hf Hf O O O O O O Hf O O Hf Hf O O O O Hf O O Hf O O O Hf O Hf O O O O O O O O O O Te Te Te Te O La Te La Te O O O O O", "tags": "01010001011101111101010101100000111011110001101110110101101000011001101012222211222222211221121212121111111222211221222111212212121221111122111111111111111111111111111", "positions_angstrom": [[0.085, 1.847, 6.273], [0.968, 7.996, 9.205], [5.733, 1.923, 8.936], [5.73, 6.569, 11.894], [9.48, 2.924, 5.642], [9.494, 8.159, 6.213], [8.336, 3.964, 6.269], [1.624, 4.994, 15.321], [6.788, 7.422, 5.984], [3.179, 3.551, 11.301], [6.867, 1.07, 9.731], [3.676, 0.536, 12.107], [6.843, 3.628, 5.694], [2.532, 0.192, 19.005], [5.374, 9.314, 10.362], [1.635, 3.922, 11.172], [6.488, 4.146, 12.311], [1.025, 8.592, 10.707], [8.656, 5.58, 6.165], [1.101, 3.47, 15.107], [0.212, 9.227, 6.564], [0.139, 3.417, 11.444], [4.4, 2.756, 8.541], [0.231, 1.875, 11.949], [8.275, 7.118, 6.645], [8.853, 7.092, 9.662], [8.169, -0.138, 19.364], [4.267, 8.167, 5.202], [3.259, 9.254, 5.952], [3.869, 7.798, 8.32], [1.657, 8.867, 5.841], [5.261, 3.991, 5.956], [0.649, 0.929, 14.38], [8.167, 5.91, 10.535], [4.62, 5.533, 17.62], [4.216, 2.88, 5.33], [6.82, 1.241, 11.383], [1.499, 1.935, 15.404], [9.999, 5.794, 13.336], [3.766, 3.532, 9.788], [1.594, 2.156, 5.724], [10.28, 0.24, 6.077], [2.362, 7.375, 8.748], [4.82, 7.995, 9.6], [6.157, 9.033, 11.721], [8.092, 7.309, 8.266], [6.447, 10.046, 9.365], [4.119, 10.318, 10.709], [8.338, 1.507, 9.237], [3.715, 9.208, 7.523], [0.704, 0.586, 12.809], [8.93, 8.452, 10.565], [5.203, 6.975, 5.881], [9.926, 4.444, 12.444], [8.313, 3.641, 7.85], [3.478, 2.112, 11.898], [10.179, 8.528, 11.628], [0.012, 2.103, 7.875], [10.394, 6.761, 9.238], [4.516, 6.73, 7.321], [3.172, 1.799, 6.001], [5.078, 5.465, 5.256], [3.427, 1.845, 7.612], [10.091, 7.178, 12.48], [9.85, 3.497, 10.036], [3.462, 0.288, 5.445], [4.916, 3.97, 7.568], [3.066, 1.69, 15.233], [10.146, 9.87, 12.531], [9.313, 2.744, 8.743], [9.419, 9.351, 19.83], [0.502, 9.185, 8.183], [5.372, 1.289, 16.354], [4.312, 3.74, 23.087], [1.836, 1.985, 24.845], [4.645, 5.49, 24.899], [9.894, 1.982, 24.9], [1.836, 5.487, 24.846], [3.752, 7.636, 19.03], [10.288, 6.403, 18.18], [3.202, 8.986, 23.372], [7.085, 8.988, 24.844], [5.79, 7.236, 24.474], [0.538, 3.732, 24.475], [4.312, 0.238, 23.088], [1.784, 7.237, 22.886], [0.537, 7.233, 24.474], [0.242, 9.359, 20.826], [1.271, 5.538, 16.822], [0.54, 0.233, 24.475], [8.453, 8.986, 23.372], [8.068, 2.368, 21.082], [5.854, 5.7, 20.919], [9.564, 0.234, 23.087], [6.34, 3.61, 20.81], [7.035, 7.233, 22.887], [6.76, 7.02, 18.751], [1.836, 8.985, 24.845], [6.301, 3.73, 16.267], [7.086, 5.488, 24.846], [0.005, 10.035, 18.545], [3.243, 8.79, 21.282], [9.283, 3.66, 20.094], [8.673, 5.791, 14.259], [5.587, 1.704, 21.094], [7.513, 7.083, 20.661], [1.951, 3.825, 20.711], [3.201, 5.489, 23.372], [5.787, 0.236, 24.474], [4.644, 8.986, 24.899], [7.082, 1.985, 24.844], [6.571, 5.268, 17.692], [4.382, 7.094, 20.854], [9.895, 5.484, 24.897], [1.785, 3.736, 22.889], [2.334, 2.865, 18.91], [8.451, 1.983, 23.373], [8.452, 5.484, 23.372], [4.642, 1.989, 24.9], [8.325, 8.952, 21.241], [3.086, 2.252, 21.256], [8.645, 5.845, 16.983], [9.562, 3.732, 23.088], [5.896, 8.538, 20.714], [3.202, 1.988, 23.372], [7.034, 0.235, 22.888], [9.658, 2.689, 18.387], [5.787, 3.737, 24.476], [6.7, -0.019, 20.75], [7.032, 3.737, 22.889], [1.384, 7.645, 18.392], [1.785, 0.238, 22.887], [9.563, 7.235, 23.085], [1.919, 9.04, 19.894], [8.5, 5.395, 21.216], [0.376, 2.506, 20.662], [4.092, 1.67, 19.636], [6.499, 6.781, 16.066], [4.313, 7.238, 23.086], [9.894, 8.983, 24.899], [0.691, 1.578, 18.826], [3.09, 5.492, 21.149], [3.042, 6.613, 17.37], [3.212, 5.266, 15.236], [5.088, 3.302, 19.172], [2.196, 0.014, 12.511], [7.51, 4.226, 19.146], [0.857, 5.853, 14.189], [10.099, 7.785, 16.394], [4.811, 3.222, 14.202], [5.393, 0.137, 19.112], [9.237, 7.731, 19.309], [0.99, 1.334, 16.788], [6.354, 5.29, 10.78], [7.301, 1.296, 16.144], [6.733, 0.034, 12.917], [5.122, 4.988, 13.599], [7.21, 9.94, 16.189], [1.189, 9.413, 16.589], [8.311, 7.214, 15.588], [5.591, 8.81, 17.772], [4.477, 3.006, 16.144], [0.338, 5.066, 19.592], [4.856, 0.306, 13.219], [3.314, 8.272, 16.423], [3.824, 4.738, 12.19], [7.204, 1.53, 14.242]]}, "run_times": ["melt and quench of 2 cells with the learned potential PET-MAD, 64 runs (167 atoms): 2,096 to 5,328 s each on 4 vCPUs (AMD EPYC, Intel Xeon).", "r²SCAN relaxation, 128 runs (167 atoms): 142 to 1,165 s each on 16 vCPUs (AMD EPYC, Intel Xeon).", "HSE06 single point, 4 runs (167 atoms): 651 to 1,505 s each on 16 vCPUs (AMD EPYC, Intel Xeon)."]}